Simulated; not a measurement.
{"formula": "Ag6Zn3Al", "space_group": "P2_1/m", "property": "Bader charges", "method": {"name": "r²SCAN, with Bader's analysis of the density", "program": "our DFT code", "known_error": "In our tests on over 100 crystals, our DFT code's and VASP's mean charges of an element differed by 0.01 e in the median, and by about 0.3 e at most, in perchlorates, where our DFT code's match a calculation with all the electrons."}, "notes": ["Sites are numbered by element in the order of the structure's list, and are given only where an element's atoms differ by 0.05 e or more.", "A Bader charge is not an oxidation state: in a salt it's usually smaller, and in an alloy it also counts how the atoms share the space.", "Our own script averages the atoms' charges, and gives any maximum of the density on a bond between two like atoms of a non-metal or metalloid to those atoms.", "Electrons between the atoms, as in an electride, count as an atom's unless the density has a maximum there."], "values": {"mean_charges_e": {"Ag": -0.33, "Zn": 0.29, "Al": 1.15}, "charges_of_unlike_sites_e": {"Ag1": -0.34, "Ag2": -0.08, "Ag3": -0.54, "Ag4": -0.51, "Ag5": -0.23, "Ag6": -0.3, "Zn1": 0.31, "Zn2": 0.26, "Zn3": 0.29}, "mean_basin_volumes_Å3": {"Ag": 18.2, "Zn": 13.5, "Al": 10.7}}, "structure": {"cell": {"a": 7.574, "b": 4.564, "c": 10.11, "beta": 113.55}, "sites": [["Ag", "2e", 0.0116, 0.25, 0.1683], ["Ag", "2e", 0.0149, 0.25, 0.6718], ["Ag", "2e", 0.2296, 0.25, 0.9846], ["Ag", "2e", 0.4335, 0.25, 0.7874], ["Ag", "2e", 0.6082, 0.25, 0.5787], ["Ag", "2e", 0.7943, 0.25, 0.3736], ["Zn", "2e", 0.2064, 0.25, 0.4719], ["Zn", "2e", 0.4033, 0.25, 0.2797], ["Zn", "2e", 0.8222, 0.25, 0.8723], ["Al", "2e", 0.6236, 0.25, 0.0834]], "relaxed_in": "r²SCAN", "starting_structure": "a calculated one from the Alexandria database"}, "ground_state": {"method": "r²SCAN", "program": "our DFT code", "energy_above_hull_meV_per_atom": 28, "magnetic_order": "none"}, "run_times": {"this_property": ["Our DFT code, r²SCAN single point with Bader charges (20 atoms, 280 k-points): 43 s on 16 vCPUs (Intel Xeon)."]}}